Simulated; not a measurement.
{"formula": "AuIn2", "space_group": "Fm-3m", "property": "sound speeds, the Debye temperature, and rough estimates of the thermal conductivity", "method": {"name": "Christoffel's equation for sound, starting from the crystal as relaxed in vdW-DF2", "program": "VASP 6.6.1", "run_in": "vdW-DF2", "by_quantity": ["Debye temperature, longitudinal speed of sound, transverse speed of sound: vdW-DF2, from the elastic constants"], "in_general": "The elastic constants, from strained cells in the ground state's own method, give the speeds and the Debye temperature. Cahill's model gives the conductivity of a glass, and Slack's formula a rough one for the crystal, with no scattering calculated and the anharmonicity guessed from Poisson's ratio. In our test on 51 measured crystals, with r²SCAN's elastic constants, Slack's was typically off by a factor of 2.6, either way. The ground state's own program gives the stresses. Our own scripts fit the elastic constants to them, and apply the published formulas."}, "values": {"longitudinal_sound_speed_of_a_polycrystal_in_km/s": 2.12, "shear_sound_speed_of_a_polycrystal_in_km/s": 0.96, "Debye_mean_of_the_sound_speeds_in_km/s": 1.09, "highest_sound_speed_in_any_direction_in_km/s": 2.16, "lowest_sound_speed_in_any_direction_in_km/s": 0.93, "acoustic_impedance_of_a_polycrystal_in_MRayl": 16.8, "Debye_temperature_from_the_elastic_constants_in_K": 104, "least_lattice_thermal_conductivity_at_300_K_by_Cahill's_model_in_W/(m_K)": 0.23, "lattice_thermal_conductivity_at_300_K_by_Slack's_formula_in_W/(m_K)": null}, "structure": {"cell": {"a": 7.1}, "sites": [["Au", "4a", 0, 0, 0], ["In", "8c", 0.25, 0.25, 0.25]], "relaxed_in": "vdW-DF2", "starting_structure": "a measured one from the Crystallography Open Database"}, "notes_on_the_results": {"notes": ["Sound, from the elastic constants by VASP's vdW-DF2: in a polycrystal 2.12 km/s lengthwise and 0.96 in shear, from a bulk modulus of 25.7 GPa, a shear modulus of 7.4 GPa and a density of 7.92 g/cm³. Its acoustic impedance is 16.8 MRayl.", "The three waves' speeds in km/s are 2.16, 0.93 and 0.93 along a. Over all directions they range from 0.93 to 2.16.", "Debye temperature: 104 K, from a mean speed of 1.09 km/s, which is over the single crystal's directions and weights the slowest waves most.", "Cahill's model gives 0.23 W/(m K) at 300 K for the conductivity that its lattice would have as a glass, which is roughly the least that it could have.", "In vdW-DF2 it is a metal, whose electrons carry and scatter heat, so Slack's estimate is left out."]}, "run_times": {"this_calculation": ["The learned potential PET-OMat, finite-difference Hessian to precondition DFT's relaxation, 2 runs (3 atoms): 11 to 13 s each on 4 vCPUs (Intel Xeon).", "VASP, vdW-DF2 relaxation in a fixed cell for the elastic constants, 2 runs (3 atoms, 15×15×15 k-mesh, 3 steps): 6.3 to 8.1 min each on 16 vCPUs (AMD EPYC).", "Together these used 3.9 vCPU-hours."]}}